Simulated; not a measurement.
{"formula": "YCuSb2", "space_group": "P4/nmm", "property": "surface energy and work function", "of": {"face": "(0 0 1)", "terminations": ["2 Sb, with Y at 2.50 Å beneath it as cut", "Y, with Sb at 0.96 Å beneath it as cut"]}, "method": {"name": "r²SCAN on a slab", "program": "dft", "known_error": "In our r²SCAN tests, work functions were 0.2 eV too low on average and up to 0.7 (37 faces of 16 crystals), and five elements' mean surface energies within 21% of measurement; compounds' are untested."}, "notes": ["The surface stress is rough: in our test on one face of a metal, it went from 0.8 to 1.9 N/m with the mesh and the thickness.", "The cut breaks 22.1 Y–Sb (3.28 Å) bonds per nm², for the two new faces together.", "The slab's two sides differ, so its energy and stress are their means, and any pair of numbers is in the order of the terminations.", "The slab is bare and stoichiometric. A learned potential (PET-OMat) chose its cut and starting positions, from which r²SCAN relaxed it, with its middle held. A reconstruction may have been missed, and no other thickness was tried.", "The values leave out spin–orbit coupling."], "caution": "Some of these results are doubtful; see the notes after them.", "structure": {"origin_choice": 2, "cell": {"a": 4.256, "c": 10.103}, "sites": [["Y", "2c", 0.25, 0.25, 0.2523], ["Cu", "2a", 0.75, 0.25, 0], ["Sb", "2b", 0.75, 0.25, 0.5], ["Sb", "2c", 0.25, 0.25, 0.8426]], "relaxed_in": "r²SCAN", "starting_structure": "a calculated one from the Materials Project", "slab": {"atoms": 16, "thickness_A": 20.2, "surface_cell": {"a": 4.26, "b": 4.26, "gamma": 90.0}}}, "values": {"mean_surface_energy_J_per_m2": 0.93, "work_function_eV": [5.09, 2.74], "mean_tensile_surface_stress_averaged_over_directions_N_per_m": -0.1, "outer_atoms_move_out_from_slab_middle_A": [{"Sb": 0.03}, {"Y": -0.47}]}, "ground_state": {"method": "r²SCAN", "program": "dft", "energy_above_hull_meV_per_atom": 0, "magnetic_order": "none"}, "notes_on_the_results": {"notes": ["The crystal itself has a stress across the face that comes to 0.4 N/m, so the surface stress may be off by about as much.", "Another cut of this face gives 0.69 J/m²."]}, "run_times": {"this_property": ["The learned potential PET-OMat, first guess at the structure, which DFT may not use (8 atoms): 9 s on 4 vCPUs (AMD EPYC).", "The learned potential PET-OMat, screening and relaxations of candidate slabs, 3 runs (at most 112 atoms): from 20 s (1 face) to 2.3 min (12 faces) on 16 vCPUs, summing to 3.1 min.", "r²SCAN relaxation in a fixed cell, 4 runs (cell with vacuum): from 16 s (16 atoms, 81 k-points, 4 steps) to 60 s (32 atoms, 45 k-points, 6 steps) on 16 vCPUs (AMD EPYC), summing to 2.9 min.", "r²SCAN single point, 5 runs: from 17 s (16 atoms, 169 k-points, cell with vacuum) to 49 s (32 atoms, 91 k-points, cell with vacuum) on 16 vCPUs (AMD EPYC), summing to 2.7 min.", "r²SCAN single point, 3 runs (8 atoms): from 29 s (1,183 k-points) to 69 s (1,248 k-points) on 4 vCPUs (AMD EPYC), summing to 2.8 min.", "Together these used 2.5 vCPU-hours.", "These runs were for 4 cuts of its faces together."]}}